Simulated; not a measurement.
{"formula": "Be2SiO4", "space_group": "R-3", "property": "formation and cohesive energy", "units": {"formation energy": "eV per atom", "cohesive energy": "eV per atom"}, "notes": ["The measured volume is a single paper's, mostly at room temperature, and other papers' can differ from it by 1 or 2%.", "These energies are for 0 K, without zero-point motion, and without spin–orbit coupling unless their method names it.", "The starting structure is a measured one from the Crystallography Open Database, with 42 atoms in the primitive cell.", "A method without structure_from relaxed the crystal itself. Its time sums all of its runs on this crystal, with any search of magnetic orders. A method with structure_from starts from that ground state, whose runs its time leaves out, and so does one with relaxed_again_from, which then relaxes the crystal by its own method. Runs on elements and free atoms, which many crystals share, are mostly left out too. Machines differ, so like runs' times can differ severalfold. K-points are counted before symmetry."], "calculated": {"learned potentials": [{"method": "MACE-MPA-0 (a learned potential that was trained on PBE), at its own relaxed structure and not DFT's", "program": "UPET 0.3.1; MACE 0.3.16; ASE 3.30", "values": {"formation energy": -2.731}, "vCPU_hours": 0.9, "longest_run": "The learned potentials MACE-MPA-0, PET-MAD, PET-OMat and PET-OMATPES, relaxation in each (84 atoms): 2.1 min on 4 vCPUs (Intel Xeon)", "time_is_shared_with": ["PET-MAD", "PET-OMATPES", "PET-OMat"]}, {"method": "PET-MAD (a learned potential that was trained on r²SCAN), at its own relaxed structure and not DFT's", "program": "UPET 0.3.1; MACE 0.3.16; ASE 3.30", "values": {"formation energy": -3.019}, "vCPU_hours": 0.9, "longest_run": "The learned potentials MACE-MPA-0, PET-MAD, PET-OMat and PET-OMATPES, relaxation in each (84 atoms): 2.1 min on 4 vCPUs (Intel Xeon)", "time_is_shared_with": ["PET-OMATPES", "PET-OMat", "MACE-MPA-0"]}, {"method": "PET-OMat (a learned potential that was trained on PBE), at its own relaxed structure and not DFT's", "program": "UPET 0.3.1; MACE 0.3.16; ASE 3.30", "values": {"formation energy": -2.78}, "vCPU_hours": 0.9, "longest_run": "The learned potentials MACE-MPA-0, PET-MAD, PET-OMat and PET-OMATPES, relaxation in each (84 atoms): 2.1 min on 4 vCPUs (Intel Xeon)", "time_is_shared_with": ["PET-MAD", "PET-OMATPES", "MACE-MPA-0"]}, {"method": "PET-OMATPES (a learned potential that was trained on r²SCAN), at its own relaxed structure and not DFT's", "program": "UPET 0.3.1; MACE 0.3.16; ASE 3.30", "values": {"formation energy": -3.013}, "vCPU_hours": 0.9, "longest_run": "The learned potentials MACE-MPA-0, PET-MAD, PET-OMat and PET-OMATPES, relaxation in each (84 atoms): 2.1 min on 4 vCPUs (Intel Xeon)", "time_is_shared_with": ["PET-MAD", "PET-OMat", "MACE-MPA-0"]}], "the local density approximation": [{"method": "LDA", "program": "our DFT code", "notes": ["Its PAW files were made for PBE, and in tests two programs' LDA formation energies typically differed by 0.01 eV per atom, and by 0.02 in oxides."], "values": {"formation energy": -3.121}, "volume_above_measured_percent": -2.7, "vCPU_hours": 0.14, "longest_run": "Our DFT code, LDA single point with band energies (42 atoms, 3×3×3 k-mesh, bands at 51 k-points): 8 s on 16 vCPUs (AMD EPYC)"}], "GGAs": [{"method": "BLYP", "program": "our DFT code", "values": {"formation energy": -2.925}, "volume_above_measured_percent": 4.0, "vCPU_hours": 0.16, "longest_run": "Our DFT code, BLYP single point with band energies (42 atoms, 3×3×3 k-mesh, bands at 51 k-points): 11 s on 16 vCPUs (Intel Xeon)"}, {"method": "PBE", "program": "VASP 6.6.1", "values": {"formation energy": -2.751}, "volume_above_measured_percent": 2.8}, {"method": "PBE", "program": "our DFT code", "values": {"formation energy": -2.76}, "volume_above_measured_percent": 2.5, "vCPU_hours": 0.15, "longest_run": "Our DFT code, PBE single point with band energies (42 atoms, 3×3×3 k-mesh, bands at 51 k-points): 11 s on 16 vCPUs (Intel Xeon)"}, {"method": "PBEsol", "program": "our DFT code", "values": {"formation energy": -2.843}, "volume_above_measured_percent": 0.3, "vCPU_hours": 0.16, "longest_run": "Our DFT code, PBEsol single point with band energies (42 atoms, 3×3×3 k-mesh, bands at 51 k-points): 13 s on 16 vCPUs (AMD EPYC)"}, {"method": "PBEsol", "program": "VASP 6.6.1", "values": {"formation energy": -2.839}, "volume_above_measured_percent": 0.6}, {"method": "revPBE", "program": "our DFT code", "values": {"formation energy": -2.61}, "volume_above_measured_percent": 4.4, "vCPU_hours": 0.16, "longest_run": "Our DFT code, revPBE single point with band energies (42 atoms, 3×3×3 k-mesh, bands at 51 k-points): 12 s on 16 vCPUs (AMD EPYC)"}, {"method": "RPBE", "program": "our DFT code", "values": {"formation energy": -2.595}, "volume_above_measured_percent": 5.0, "vCPU_hours": 0.15, "longest_run": "Our DFT code, RPBE single point with band energies (42 atoms, 3×3×3 k-mesh, bands at 51 k-points): 11 s on 16 vCPUs (Intel Xeon)"}], "GGAs with dispersion forces": [{"method": "BEEF-vdW", "program": "VASP 6.6.1", "values": {"formation energy": -2.776}, "volume_above_measured_percent": 3.2}, {"method": "optB86b-vdW", "program": "VASP 6.6.1", "values": {"formation energy": -2.931}, "volume_above_measured_percent": 1.5}, {"method": "optB88-vdW", "program": "VASP 6.6.1", "values": {"formation energy": -3.024}, "volume_above_measured_percent": 1.7}, {"method": "PBE+D3", "program": "our DFT code", "values": {"formation energy": -2.792}, "volume_above_measured_percent": 0.5, "vCPU_hours": 0.14, "longest_run": "Our DFT code, PBE+D3 single point (42 atoms, 3×3×3 k-mesh, spin-polarised): 8 s on 4 vCPUs (AMD EPYC)"}, {"method": "rev-vdW-DF2", "program": "VASP 6.6.1", "values": {"formation energy": -2.927}, "volume_above_measured_percent": 1.5}, {"method": "revPBE+D3", "program": "our DFT code", "values": {"formation energy": -2.671}, "volume_above_measured_percent": 0.3, "vCPU_hours": 0.15, "longest_run": "Our DFT code, revPBE+D3 single point (42 atoms, 5×5×5 k-mesh): 10 s on 16 vCPUs (AMD EPYC)"}, {"method": "rVV10", "program": "VASP 6.6.1", "values": {"formation energy": -2.923}, "volume_above_measured_percent": 2.9}, {"method": "vdW-DF-cx", "program": "VASP 6.6.1", "values": {"formation energy": -2.874}, "volume_above_measured_percent": 1.5}, {"method": "vdW-DF2", "program": "VASP 6.6.1", "values": {"formation energy": -3.05}, "volume_above_measured_percent": 4.8}, {"method": "vdW-DF3-opt2", "program": "VASP 6.6.1", "values": {"formation energy": -2.96}, "volume_above_measured_percent": 1.1}, {"method": "BEEF-vdW, with its ensemble's spread", "program": "VASP 6.6.1", "relaxed_again_from": "r²SCAN", "uncertainty_of_the_calculation": {"formation energy": 0.29}, "values": {"formation energy": -2.776}}], "meta-GGAs": [{"method": "LAK", "program": "VASP 6.6.1", "values": {"formation energy": -2.983}, "volume_above_measured_percent": 0.6}, {"method": "MS2", "program": "VASP 6.6.1", "values": {"formation energy": -2.848}, "volume_above_measured_percent": -0.5}, {"method": "revTPSS", "program": "VASP 6.6.1", "notes": ["In our tests this functional took one or more elements, which it isn't run on, to energies that seem too low by over 0.1 eV per atom. A compound could do the same."], "values": {"formation energy": -2.802}, "volume_above_measured_percent": 1.4}, {"method": "r²SCAN", "program": "our DFT code", "values": {"formation energy": -3.012, "cohesive energy": 6.39}, "volume_above_measured_percent": -0.2, "vCPU_hours": 0.21, "longest_run": "Our DFT code, r²SCAN single point with band energies (42 atoms, 3×3×3 k-mesh, bands at 51 k-points): 8 s on 16 vCPUs (AMD EPYC)"}, {"method": "r²SCAN", "program": "VASP 6.6.1", "values": {"formation energy": -3.008, "cohesive energy": 6.36}, "volume_above_measured_percent": 0.1}, {"method": "r²SCAN", "program": "ABINIT 10.8.3", "notes": ["With this program's PAW files, the formation energies of some oxides, nitrides and fluorides lay 0.04 to 0.07 eV per atom from another program's in tests."], "values": {"formation energy": -3.024}, "volume_above_measured_percent": -0.4}, {"method": "r²SCAN+D3", "program": "our DFT code", "values": {"formation energy": -3.03}, "volume_above_measured_percent": -1.1, "vCPU_hours": 0.2, "longest_run": "Our DFT code, r²SCAN+D3 single point with band energies (42 atoms, 3×3×3 k-mesh, bands at 51 k-points): 9 s on 16 vCPUs (AMD EPYC)"}, {"method": "r²SCAN+D4", "program": "our DFT code", "values": {"formation energy": -3.061}, "volume_above_measured_percent": -1.0, "vCPU_hours": 0.24, "longest_run": "Our DFT code, r²SCAN+D4 single point with band energies (42 atoms, 3×3×3 k-mesh, bands at 51 k-points): 12 s on 16 vCPUs (Intel Xeon)"}, {"method": "r²SCAN+rVV10", "program": "our DFT code", "values": {"formation energy": -3.055, "cohesive energy": 6.48}, "volume_above_measured_percent": -0.7, "vCPU_hours": 0.2, "longest_run": "Our DFT code, r²SCAN+rVV10 single point with band energies (42 atoms, 3×3×3 k-mesh, bands at 51 k-points): 11 s on 16 vCPUs (Intel Xeon)"}, {"method": "SCAN", "program": "VASP 6.6.1", "values": {"formation energy": -3.05}, "volume_above_measured_percent": -0.7}], "hybrid functionals": [{"method": "B3LYP", "program": "our DFT code", "values": {"formation energy": -3.069}, "volume_above_measured_percent": 1.0, "vCPU_hours": 0.45, "longest_run": "Our DFT code, B3LYP single point with band energies (42 atoms, 3×3×3 k-mesh, bands at 1 k-point): 23 s on 16 vCPUs (AMD EPYC)"}, {"method": "HSE06", "program": "our DFT code", "values": {"formation energy": -2.897}, "volume_above_measured_percent": -0.5, "vCPU_hours": 0.43, "longest_run": "Our DFT code, HSE06 single point with band energies (42 atoms, 3×3×3 k-mesh, bands at 1 k-point): 29 s on 16 vCPUs (Intel Xeon)"}, {"method": "HSE06", "program": "VASP 6.6.1", "values": {"formation energy": -2.892}, "volume_above_measured_percent": -0.2}, {"method": "HSE06+D3", "program": "our DFT code", "values": {"formation energy": -2.92}, "volume_above_measured_percent": -2.2, "vCPU_hours": 0.43, "longest_run": "Our DFT code, HSE06+D3 relaxation (42 atoms, 2×2×2 k-mesh, 5 steps): 24 s on 16 vCPUs (AMD EPYC)"}, {"method": "HSEsol", "program": "our DFT code", "values": {"formation energy": -2.98}, "volume_above_measured_percent": -2.0, "vCPU_hours": 1.1, "longest_run": "Our DFT code, HSEsol relaxation (42 atoms, 2×2×2 k-mesh, 4 steps): 1.8 min on 16 vCPUs (AMD EPYC)"}, {"method": "PBE0", "program": "our DFT code", "values": {"formation energy": -2.901}, "volume_above_measured_percent": -0.5, "vCPU_hours": 0.51, "longest_run": "Our DFT code, PBE0 single point with band energies (42 atoms, 3×3×3 k-mesh, bands at 1 k-point): 35 s on 16 vCPUs (Intel Xeon)"}, {"method": "r²SCAN0", "program": "our DFT code", "values": {"formation energy": -3.076}, "volume_above_measured_percent": -1.9, "vCPU_hours": 0.5, "longest_run": "Our DFT code, r²SCAN0 single point with band energies (42 atoms, 3×3×3 k-mesh, bands at 1 k-point): 32 s on 16 vCPUs (AMD EPYC)"}, {"method": "r²SCANh", "program": "our DFT code", "values": {"formation energy": -3.039}, "volume_above_measured_percent": -0.9, "vCPU_hours": 0.5, "longest_run": "Our DFT code, r²SCANh single point with band energies (42 atoms, 3×3×3 k-mesh, bands at 1 k-point): 40 s on 16 vCPUs (Intel Xeon)"}], "the RPA": [{"method": "RPA", "program": "VASP 6.6.1", "structure_from": "r²SCAN", "uncertainty_of_the_calculation": {"formation energy": 0.03, "cohesive energy": 0.05}, "notes": ["The RPA's orbitals, r²SCAN's and not PBEsol's, were chosen here partly because they matched measured energies and volumes slightly better, in tests that may have included this crystal."], "values": {"formation energy": -3.08, "cohesive energy": 6.04}}], "quantum Monte Carlo and coupled clusters": [{"method": "diffusion Monte Carlo", "program": "QMCPACK 4.4.0; Quantum ESPRESSO 7.5", "structure_from": "r²SCAN", "uncertainty_of_the_calculation": {"cohesive energy": 0.07}, "values": {"cohesive energy": 6.29}}]}, "without_a_value": [{"methods": ["AM05 in VASP"], "why": "It ran, and gave no value of this that we count. Its report says: Elemental O couldn't be calculated in AM05, so there is no formation energy."}, {"methods": ["r²SCAN-L in VASP"], "why": "Our set-up doesn't run it."}, {"methods": ["OFR2 in VASP"], "why": "Our set-up doesn't run it."}, {"methods": ["AFQMC on cohesion, on r²SCAN in our DFT code"], "why": "Our set-up doesn't run it: Its cell has over 96 electrons to be walked, which is too many for the memory that a run is given here, in the larger basis that a cohesive energy needs."}]}